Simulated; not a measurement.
{"material": "amorphous Sm₁O₁.₀₉N₀.₂₇ on monolayer MoSe₂", "family": "amorphous insulators on monolayer channels", "design": {"channel": "MoSe2", "host": "Sm", "guest": null, "share": 0.2, "nitrogen": 0.2}, "what": "one periodic stack of partly crystallised Sm₁O₁.₀₉N₀.₂₇ and monolayer MoSe₂, with two interfaces", "formula": "Mo12Sm48H8N14O55Se24", "method": "A stack is periodic, with one perfect trigonal prismatic sheet of 12 formula units between the two faces of a film of the insulator. The film was melted and quenched alone by the learned potential PET-MAD, with every mass set to 25 u, and four hydrogens on each face, which extra anions balance (two H₂O in an oxide). Restraints kept it within 21 Å, the anions apart, and each hydrogen on an anion near its face. That potential, with D3's dispersion, laid the sheet on the film and set the stack's height. Then r²SCAN+rVV10 relaxed its atoms for up to about eight steps at Γ, and r²SCAN at one other k-point lined up the sheet and the film's middle by the potentials at their atoms. The insulator's edges are medians over 6 cells of the glass alone, which PET-MAD quenched and r²SCAN relaxed. They are from PBE0 with 1/ε∞ of exact exchange, in one snapshot of PET-MAD's zero-point and 300 K vibrations. The sheet is cut from the 2H crystal, as r²SCAN+rVV10 relaxes that. Its edges are the free sheet's in HSE06, each moved as spin–orbit coupling moves r²SCAN's. The code is our DFT code, but for the crystal, the spin–orbit shifts and the glass's ε∞, which are VASP's.", "check_against_measurements": {"summary": "This method failed its check, against 20 barriers for holes by photoemission on MoS₂ and WS₂ of one or more layers. A change of insulator was 1.31 eV off (root mean square), where 0.5 was allowed and predicting no change gives 1.28. The values were 1.0 eV off, and the worst, one each of TiO₂ and ZnO, 2.5 eV. Three changes of channel on silica were 0.95 eV off, against 0.57. Six conduction edges by internal photoemission were from 0.4 eV too low to 1.4 eV too high. These figures are from before hydrogen was tethered to the anions in the melt. The channel's gap, which the barrier for electrons subtracts, is unchecked, as are the density, the permittivity and the bonds.", "properties": {}}, "known_limit": "Where our DFT code holds a lanthanide's 4f shell in the core, it uses pslibrary's PAW files with an added f projector. That projector was set by agreement with VASP, so a repeat in VASP isn't wholly independent.", "caveats": ["The barriers rest on the dipoles of the film's faces, which the potential and the assumed amount of hydrogen set, and the standard errors leave that out. The potential feels no long-range field, and nothing keeps a film unpolarised. So a stack's barriers are for the film's middle, between faces whose own can differ by 2 eV. An insulator that is grown on a sheet may meet it quite differently, and its screening of the sheet's gap isn't included.", "A stack has a gap if r²SCAN gives it over 0.3 eV at its one k-point. The others are averaged in, and the mean is unsound if they are the majority.", "The learned potential treated Sm as Y. DFT has Sm with its 4f shell in the core, so the edges leave out any 4f levels.", "By our own rule, a cell is partly crystallised if its cations' strongest Bragg peak is over half a perfect crystal's. Glassy ones have 0.15 to 0.4 of it, and some lie between.", "The hybrid's gaps of these glasses can miss those of real films by about 2 eV either way. Silica's is 9.9 eV against a measured 8.9 (Afanas'ev and Stesmans, 2000).", "The quick quench leaves defects in some films, such as molecules of water, or silicon with under four anions."], "this_stack": {"electron_barrier_ev": null, "hole_barrier_ev": null, "r2scan_gap_at_one_k_point_ev": 0.055}, "mean_of_all_stacks": {"electron_barrier_ev": null, "hole_barrier_ev": null, "percent_with_a_gap": 31.25}, "partly_crystallised": true, "strongest_bragg_peak_of_the_cations": 0.517, "closest_pair_across_without_hydrogen": {"atoms": "Se–O", "angstrom": 2.78}, "hydrogens_on_no_anion": 0, "quench_ps": 15.0, "structure_from_learned_potential": {"lattice_angstrom": [[11.46, 0.0, 0.0], [-5.73, 9.924, 0.0], [0.0, 0.0, 24.817]], "sites_fractional": [["Mo", 0.1865, 0.6888, 0.0628], ["Se", 0.854, 0.3549, 0.993], ["Se", 0.8555, 0.3557, 0.1268], ["Mo", 0.3523, 0.0224, 0.0628], ["Se", 0.0193, 0.6895, 0.9964], ["Se", 0.019, 0.6873, 0.1291], ["Mo", 0.1868, 0.188, 0.0629], ["Se", 0.853, 0.8549, 0.996], ["Se", 0.8526, 0.8546, 0.1299], ["Mo", 0.3533, 0.5227, 0.0621], ["Se", 0.02, 0.1857, 0.9968], ["Se", 0.02, 0.1899, 0.129], ["Mo", 0.5219, 0.8562, 0.0635], ["Se", 0.1881, 0.5241, 0.9946], ["Se", 0.1844, 0.5208, 0.1285], ["Mo", 0.5184, 0.3544, 0.0609], ["Se", 0.1859, 0.0207, 0.9956], ["Se", 0.1858, 0.0218, 0.1305], ["Mo", 0.6868, 0.6889, 0.0625], ["Se", 0.3514, 0.3553, 0.9949], ["Se", 0.3542, 0.3567, 0.1286], ["Mo", 0.8532, 0.0216, 0.063], ["Se", 0.5211, 0.6896, 0.9958], ["Se", 0.52, 0.6886, 0.1291], ["Mo", 0.687, 0.1912, 0.0603], ["Se", 0.3575, 0.8571, 0.998], ["Se", 0.3531, 0.8557, 0.13], ["Mo", 0.8544, 0.5203, 0.0612], ["Se", 0.5171, 0.1871, 0.9942], ["Se", 0.5193, 0.1897, 0.1274], ["Mo", 0.0195, 0.8555, 0.0632], ["Se", 0.6864, 0.5225, 0.995], ["Se", 0.6875, 0.5186, 0.127], ["Mo", 0.0201, 0.3552, 0.0609], ["Se", 0.6869, 0.0202, 0.9959], ["Se", 0.6872, 0.0288, 0.1273], ["O", 0.7735, 0.5191, 0.5086], ["Sm", 0.1705, 0.2323, 0.8163], ["Sm", 0.3386, 0.083, 0.4744], ["O", 0.7548, 0.8843, 0.8458], ["O", 0.0995, 0.1626, 0.7302], ["O", 0.1225, 0.6587, 0.4394], ["O", 0.5543, 0.9781, 0.715], ["O", 0.9862, 0.837, 0.7277], ["O", 0.5877, 0.9587, 0.6029], ["O", 0.8236, 0.5665, 0.6833], ["Sm", 0.0681, 0.4551, 0.4059], ["O", 0.8148, 0.1122, 0.778], ["Sm", 0.2956, 0.5778, 0.6067], ["O", 0.3282, 0.5605, 0.2507], ["O", 0.709, 0.7942, 0.3377], ["Sm", 0.6084, 0.9316, 0.8054], ["Sm", 0.4456, 0.2535, 0.3602], ["O", 0.5964, 0.5977, 0.4526], ["O", 0.2257, 0.7018, 0.558], ["Sm", 0.3299, 0.7125, 0.4869], ["Sm", 0.8864, 0.7794, 0.6495], ["Sm", 0.969, 0.6283, 0.7513], ["O", 0.4303, 0.8342, 0.3006], ["N", 0.5091, 0.2943, 0.4493], ["Sm", 0.842, 0.3759, 0.3069], ["Sm", 0.859, 0.9922, 0.3018], ["O", 0.4024, 0.75, 0.8048], ["Sm", 0.1756, 0.0212, 0.2933], ["N", 0.0035, 0.474, 0.7989], ["Sm", 0.4836, 0.2485, 0.7691], ["Sm", 0.7111, 0.0048, 0.5315], ["Sm", 0.6014, 0.4403, 0.6616], ["N", 0.6741, 0.2614, 0.2406], ["Sm", 0.4934, 0.0816, 0.6364], ["O", 0.6559, 0.4374, 0.3231], ["O", 0.0913, 0.463, 0.3175], ["Sm", 0.0085, 0.9863, 0.5246], ["Sm", 0.1116, 0.4386, 0.7296], ["N", 0.2065, 0.1943, 0.4965], ["Sm", 0.0014, 0.1511, 0.6464], ["N", 0.6873, 0.9173, 0.2422], ["O", 0.5442, 0.1129, 0.3507], ["Sm", 0.1897, 0.87, 0.5845], ["Sm", 0.388, 0.4173, 0.461], ["O", 0.164, 0.7608, 0.7898], ["Sm", 0.7465, 0.1666, 0.4149], ["O", 0.2572, 0.4565, 0.7964], ["Sm", 0.9946, 0.6124, 0.5149], ["Sm", 0.3087, 0.2334, 0.591], ["O", 0.9626, 0.88, 0.278], ["O", 0.3997, 0.0983, 0.5603], ["O", 0.6405, 0.6071, 0.2431], ["O", 0.2884, 0.9129, 0.6603], ["N", 0.3095, 0.3575, 0.3779], ["O", 0.1194, 0.8749, 0.4985], ["O", 0.2008, 0.7924, 0.8914], ["Sm", 0.8282, 0.6738, 0.3018], ["Sm", 0.6112, 0.831, 0.6657], ["O", 0.9855, 0.4402, 0.5514], ["O", 0.1703, 0.811, 0.325], ["Sm", 0.8875, 0.9489, 0.7671], ["Sm", 0.1581, 0.6506, 0.2759], ["O", 0.2291, 0.4886, 0.4716], ["Sm", 0.0675, 0.3126, 0.5227], ["N", 0.3851, 0.6528, 0.6871], ["Sm", 0.1981, 0.6236, 0.841], ["O", 0.3388, 0.0181, 0.764], ["O", 0.9808, 0.6993, 0.5918], ["Sm", 0.4624, 0.5976, 0.7615], ["Sm", 0.236, 0.3484, 0.2972], ["Sm", 0.6085, 0.0562, 0.2744], ["O", 0.6446, 0.0951, 0.8679], ["N", 0.2511, 0.0448, 0.3823], ["O", 0.969, 0.9496, 0.4298], ["O", 0.513, 0.4104, 0.5722], ["O", 0.0759, 0.1422, 0.3162], ["O", 0.196, 0.3506, 0.6004], ["N", 0.9477, 0.3052, 0.6742], ["O", 0.4516, 0.6542, 0.5444], ["O", 0.0601, 0.0062, 0.8243], ["Sm", 0.8413, 0.2737, 0.8326], ["Sm", 0.116, 0.1604, 0.4087], ["O", 0.8617, 0.6885, 0.3894], ["O", 0.384, 0.9113, 0.4532], ["O", 0.8383, 0.9539, 0.6732], ["N", 0.4012, 0.2162, 0.6742], ["Sm", 0.7472, 0.8074, 0.4278], ["O", 0.9812, 0.2429, 0.4367], ["Sm", 0.2186, 0.9629, 0.8358], ["O", 0.5342, 0.4551, 0.745], ["Sm", 0.2011, 0.0355, 0.7014], ["O", 0.6914, 0.2799, 0.7735], ["N", 0.3541, 0.2405, 0.2731], ["O", 0.7012, 0.1774, 0.5002], ["Sm", 0.5406, 0.7291, 0.2819], ["O", 0.7953, 0.1459, 0.3215], ["O", 0.9456, 0.5807, 0.2704], ["O", 0.9253, 0.1158, 0.5581], ["Sm", 0.6342, 0.3069, 0.5366], ["O", 0.0968, 0.6033, 0.691], ["N", 0.683, 0.2952, 0.6291], ["O", 0.7846, 0.8382, 0.522], ["O", 0.6671, 0.6701, 0.6319], ["Sm", 0.3227, 0.8096, 0.7266], ["O", 0.6526, 0.7989, 0.7519], ["Sm", 0.0731, 0.8267, 0.41], ["Sm", 0.3723, 0.9215, 0.3682], ["O", 0.02, 0.2583, 0.8699], ["N", 0.8493, 0.3931, 0.3961], ["Sm", 0.7177, 0.4816, 0.4207], ["O", 0.6869, 0.9557, 0.4416], ["N", 0.1049, 0.0123, 0.613], ["Sm", 0.6319, 0.6278, 0.5442], ["Sm", 0.7455, 0.1888, 0.7092], ["Sm", 0.9139, 0.4635, 0.6324], ["Sm", 0.5583, 0.3711, 0.2408], ["O", 0.3351, 0.1994, 0.8343], ["H", 0.7134, 0.9172, 0.2032], ["H", 0.3314, 0.5505, 0.2121], ["H", 0.7177, 0.2676, 0.204], ["H", 0.6682, 0.6481, 0.2079], ["H", 0.8022, 0.9253, 0.8786], ["H", 0.0027, 0.2107, 0.9036], ["H", 0.2049, 0.7966, 0.9299], ["H", 0.6003, 0.0861, 0.9017]]}, "structure_after_r2scan": {"lattice_angstrom": [[11.46, 0.0, 0.0], [-5.73, 9.924, 0.0], [0.0, 0.0, 24.817]], "sites_fractional": [["Mo", 0.2127, 0.735, 0.0584], ["Se", 0.8806, 0.3971, 0.9891], ["Se", 0.8808, 0.3983, 0.1239], ["Mo", 0.3769, 0.0667, 0.0592], ["Se", 0.044, 0.7343, 0.9928], ["Se", 0.0453, 0.7305, 0.1262], ["Mo", 0.215, 0.2301, 0.0603], ["Se", 0.8806, 0.9005, 0.9926], ["Se", 0.8777, 0.896, 0.1265], ["Mo", 0.3791, 0.5648, 0.0573], ["Se", 0.0487, 0.229, 0.9946], ["Se", 0.0483, 0.2337, 0.1271], ["Mo", 0.5523, 0.8994, 0.0604], ["Se", 0.2118, 0.5665, 0.9912], ["Se", 0.2099, 0.5661, 0.1236], ["Mo", 0.5449, 0.3996, 0.0554], ["Se", 0.211, 0.0634, 0.9919], ["Se", 0.2121, 0.0637, 0.1281], ["Mo", 0.7118, 0.7312, 0.0579], ["Se", 0.3756, 0.3965, 0.9902], ["Se", 0.3823, 0.4001, 0.1251], ["Mo", 0.8801, 0.0654, 0.0605], ["Se", 0.5466, 0.7327, 0.9912], ["Se", 0.5435, 0.7274, 0.125], ["Mo", 0.714, 0.2329, 0.0568], ["Se", 0.3909, 0.9063, 0.9959], ["Se", 0.3818, 0.9005, 0.1268], ["Mo", 0.8816, 0.5637, 0.0572], ["Se", 0.5436, 0.2306, 0.9901], ["Se", 0.5455, 0.2344, 0.1218], ["Mo", 0.046, 0.8989, 0.0601], ["Se", 0.7149, 0.567, 0.9897], ["Se", 0.7152, 0.562, 0.1222], ["Mo", 0.0451, 0.397, 0.0577], ["Se", 0.7167, 0.0644, 0.9918], ["Se", 0.7144, 0.071, 0.1258], ["O", 0.7677, 0.5234, 0.5046], ["Sm", 0.1722, 0.2258, 0.8306], ["Sm", 0.3429, 0.0748, 0.4753], ["O", 0.7407, 0.8839, 0.8618], ["O", 0.1024, 0.1654, 0.7417], ["O", 0.1251, 0.6482, 0.4343], ["O", 0.552, 0.9722, 0.7215], ["O", 0.9824, 0.8293, 0.7394], ["O", 0.5545, 0.9175, 0.6035], ["O", 0.8216, 0.5614, 0.6898], ["Sm", 0.0631, 0.4398, 0.3993], ["O", 0.8085, 0.1082, 0.7899], ["Sm", 0.2977, 0.5603, 0.6103], ["O", 0.3184, 0.5442, 0.2387], ["O", 0.707, 0.7931, 0.3296], ["Sm", 0.5925, 0.9268, 0.8151], ["Sm", 0.4401, 0.2425, 0.3544], ["O", 0.5884, 0.5859, 0.4487], ["O", 0.2055, 0.6665, 0.5604], ["Sm", 0.3252, 0.6965, 0.4864], ["Sm", 0.8863, 0.7752, 0.6572], ["Sm", 0.946, 0.6001, 0.766], ["O", 0.4015, 0.8113, 0.2894], ["N", 0.5038, 0.2844, 0.4439], ["Sm", 0.8325, 0.3623, 0.2988], ["Sm", 0.8508, 0.9849, 0.2894], ["O", 0.393, 0.7379, 0.8137], ["Sm", 0.1695, 0.0056, 0.2838], ["N", 0.0059, 0.4547, 0.8095], ["Sm", 0.4889, 0.2317, 0.7832], ["Sm", 0.6871, 0.9738, 0.5312], ["Sm", 0.5966, 0.4318, 0.6697], ["N", 0.6659, 0.2503, 0.2275], ["Sm", 0.4907, 0.0652, 0.6427], ["O", 0.6537, 0.4267, 0.3131], ["O", 0.083, 0.4486, 0.3077], ["Sm", 0.0007, 0.9694, 0.5257], ["Sm", 0.1209, 0.4262, 0.7379], ["N", 0.2007, 0.1784, 0.4962], ["Sm", 0.9976, 0.1413, 0.6494], ["N", 0.6645, 0.901, 0.2296], ["O", 0.5326, 0.094, 0.3449], ["Sm", 0.1911, 0.8588, 0.5876], ["Sm", 0.3773, 0.408, 0.4608], ["O", 0.1452, 0.7396, 0.8042], ["Sm", 0.7245, 0.146, 0.4103], ["O", 0.2613, 0.4514, 0.8159], ["Sm", 0.9895, 0.6073, 0.5122], ["Sm", 0.306, 0.2216, 0.5915], ["O", 0.9555, 0.8747, 0.2573], ["O", 0.3892, 0.077, 0.5646], ["O", 0.6372, 0.6062, 0.2345], ["O", 0.2794, 0.8989, 0.6676], ["N", 0.3001, 0.3541, 0.3729], ["O", 0.1123, 0.855, 0.499], ["O", 0.209, 0.7832, 0.9036], ["Sm", 0.8351, 0.6675, 0.2904], ["Sm", 0.6018, 0.8165, 0.6738], ["O", 0.9238, 0.4072, 0.5489], ["O", 0.1463, 0.792, 0.3162], ["Sm", 0.8808, 0.9439, 0.7792], ["Sm", 0.157, 0.6399, 0.2631], ["O", 0.2078, 0.4679, 0.472], ["Sm", 0.0367, 0.2966, 0.523], ["N", 0.3727, 0.6223, 0.6979], ["Sm", 0.1958, 0.6021, 0.8553], ["O", 0.3309, 0.0001, 0.7736], ["O", 0.9711, 0.6882, 0.5936], ["Sm", 0.4644, 0.5861, 0.7751], ["Sm", 0.2234, 0.3375, 0.2901], ["Sm", 0.5874, 0.0418, 0.263], ["O", 0.5999, 0.1041, 0.8679], ["N", 0.2442, 0.0309, 0.3768], ["O", 0.9623, 0.9336, 0.4301], ["O", 0.5191, 0.3952, 0.5766], ["O", 0.0694, 0.1261, 0.3113], ["O", 0.184, 0.3357, 0.5989], ["N", 0.9557, 0.3071, 0.6785], ["O", 0.443, 0.6261, 0.5414], ["O", 0.0462, 0.9957, 0.8422], ["Sm", 0.8347, 0.2695, 0.8464], ["Sm", 0.1068, 0.1454, 0.4062], ["O", 0.8544, 0.6812, 0.3797], ["O", 0.3759, 0.8988, 0.4523], ["O", 0.8318, 0.9491, 0.6829], ["N", 0.4043, 0.2057, 0.6804], ["Sm", 0.736, 0.7949, 0.4222], ["O", 0.9609, 0.2205, 0.4344], ["Sm", 0.2066, 0.9438, 0.8477], ["O", 0.532, 0.4376, 0.7573], ["Sm", 0.1979, 0.029, 0.7097], ["O", 0.7141, 0.3053, 0.7791], ["N", 0.3489, 0.2294, 0.2637], ["O", 0.6876, 0.1549, 0.4988], ["Sm", 0.5264, 0.7124, 0.2765], ["O", 0.7807, 0.1343, 0.3107], ["O", 0.9384, 0.5635, 0.2528], ["O", 0.9064, 0.0948, 0.5621], ["Sm", 0.6641, 0.3098, 0.5413], ["O", 0.0921, 0.5977, 0.7038], ["N", 0.6855, 0.2862, 0.6369], ["O", 0.7733, 0.8281, 0.5181], ["O", 0.6612, 0.6624, 0.636], ["Sm", 0.2994, 0.7868, 0.7363], ["O", 0.6501, 0.7934, 0.7636], ["Sm", 0.0665, 0.8134, 0.4067], ["Sm", 0.3565, 0.8985, 0.3649], ["O", 0.0013, 0.2288, 0.8826], ["N", 0.8417, 0.3806, 0.3906], ["Sm", 0.71, 0.4731, 0.4156], ["O", 0.6482, 0.9248, 0.438], ["N", 0.1003, 0.0004, 0.6186], ["Sm", 0.6359, 0.6136, 0.5444], ["Sm", 0.7517, 0.1891, 0.7167], ["Sm", 0.9224, 0.4712, 0.6381], ["Sm", 0.553, 0.3684, 0.2299], ["O", 0.3355, 0.1828, 0.8491], ["H", 0.7126, 0.9014, 0.1951], ["H", 0.3283, 0.5296, 0.2011], ["H", 0.7318, 0.2678, 0.1968], ["H", 0.6712, 0.6613, 0.2026], ["H", 0.7981, 0.9124, 0.893], ["H", 0.958, 0.1373, 0.8959], ["H", 0.2573, 0.8012, 0.9369], ["H", 0.5468, 0.0983, 0.8989]]}, "definitions": "The barrier for holes is the channel's valence edge less the insulator's, and that for electrons is the insulator's conduction edge less the channel's. By our own rule, the glass's valence edge passes over one filled level for every 20 anions, which in oxides usually puts it 0.2 to 0.7 eV under the highest, and with nitrogen can put it further. Its conduction edge passes over up to as many empty levels that are spread over fewer than ten atoms.", "notes_on_the_results": {"why_null": "Most of this design's stacks have no gap, so charge can cross their interfaces and pin the line-up. The mean barriers are left null, as are those of each stack with no gap."}, "run_times": ["r²SCAN and HSE06 on the channel in our DFT code, 2 runs (3 to 12 atoms): 10 to 58 s each on 16 vCPUs (AMD EPYC).", "melt, quench and vibrations of the glass with PET-MAD, 6 runs (97 atoms): 1,543 to 2,017 s each on 4 vCPUs (AMD EPYC).", "r²SCAN relaxation of the glass in our DFT code, 6 runs (97 atoms): 235 to 1,047 s each on 16 vCPUs (AMD EPYC, Intel Xeon).", "levels of the glass in our DFT code, once with HSE06 and twice with dielectric-dependent PBE0, 6 runs (97 atoms): 273 to 784 s each on 16 vCPUs (AMD EPYC, Intel Xeon).", "melt and quench of the film with PET-MAD, 16 runs (125 atoms): 688 to 2,457 s each on 4 vCPUs (AMD EPYC, Intel Xeon).", "relaxation of the sheet on the film with PET-MAD and D3, 16 runs (161 atoms): 268 to 718 s each on 4 vCPUs (AMD EPYC).", "r²SCAN+rVV10 relaxation of the stack in our DFT code, 16 runs (161 atoms): 120 to 409 s each on 16 vCPUs (AMD EPYC, Intel Xeon)."]}